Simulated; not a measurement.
{"material": "amorphous Si₆₆Al₂₂Ca₁₂ oxide", "nominal_atomic_percent": {"Al": 7.94, "Ca": 4.33, "O": 63.9, "Si": 23.83}, "how_its_cells_were_made": "The learned potential PET-MAD-S 1.6 cooled 6 melts of about 101 atoms (starting temperature 4000 to 4400 K) at 87 to 97 K/ps, with its pressure corrected to DFT's, to 45% of their starting temperature, and then to 300 K in a few ps. VASP, in r²SCAN+rVV10 without spin, then relaxed each glass's atoms and volume at 0 K. Springs kept the hot anions from pairing. So fast a quench leaves more disorder than a real glass has, and the composition may really crystallise or unmix.", "cell": "Number 6 of 6. One cell's values scatter about the glass's.", "atoms_in_the_cell": {"Al": 8, "Ca": 4, "O": 64, "Si": 24}, "structure": {"method": "A learned potential's quench, last relaxed in r²SCAN+rVV10 by our DFT code.", "cubic_cell_side_angstrom": 11.04, "positions_angstrom": {"Al": [[5.99, 6.32, 7.21], [4.31, 0.81, 1.41], [1.38, 5.36, 10.01], [2.38, 3.75, 1.5], [0.77, 7.05, 5.07], [4.77, 10.24, 9.78], [0.06, 2.5, 9.48], [6.29, 9.31, 1.25]], "Ca": [[7.14, 9.7, 6.17], [8.19, 2.61, 4.1], [8.02, 10.05, 9.17], [9.76, 6.12, 1.59]], "O": [[4.07, 1.38, 3.05], [3.96, 7.46, 4.23], [10.54, 1.39, 2.22], [3.23, 4.08, 7.08], [7.92, 9.06, 1.85], [5.47, 10.57, 2.2], [6.25, 0.34, 4.76], [1.07, 0.6, 4.05], [6.13, 8.96, 4.04], [4.45, 3.11, 5.02], [6.05, 7.47, 8.54], [8.27, 2.68, 6.47], [3.88, 8.94, 9.04], [6.11, 3.05, 2.88], [10.98, 4.31, 9.52], [6.06, 6.25, 3.39], [5.64, 1.67, 0.64], [1.83, 5.87, 8.45], [3.04, 2.15, 0.7], [10.71, 7.71, 6.27], [3.45, 3.91, 2.82], [5.82, 10.77, 8.24], [10.32, 9.92, 2.72], [6.24, 7.24, 5.8], [5.38, 7.85, 1.38], [2.81, 8.65, 2.11], [1.97, 6.04, 5.82], [1.49, 8.99, 10.8], [6.59, 4.71, 7.04], [0.57, 3.33, 4.4], [3.78, 10.03, 4.18], [8.51, 8.5, 7.6], [1.79, 2.32, 9.49], [10.4, 1.89, 8.06], [10.69, 8.37, 8.99], [6.44, 2.34, 8.35], [2.61, 4.77, 0.08], [3.94, 6.52, 10.03], [4.92, 5.22, 1.12], [9.69, 6.13, 8.03], [2.01, 2.01, 5.98], [8.84, 5.57, 10.47], [0.08, 5.98, 3.77], [6.26, 9.87, 10.65], [10.01, 2.2, 10.81], [0.43, 6.55, 10.85], [4.24, 3.6, 9.8], [7.34, 6.11, 1.19], [8.08, 1.68, 1.83], [0.74, 4.2, 1.93], [7.42, 3.62, 0.5], [1.49, 10.84, 1.6], [6.08, 5.2, 9.96], [9.29, 10.86, 0.44], [1.53, 8.46, 4.36], [3.66, 10.48, 0.32], [8.49, 3.86, 8.71], [4.11, 6.52, 7.45], [4.22, 1.08, 9.5], [8.53, 0.17, 7.23], [4.27, 1.61, 7.02], [10.05, 8.39, 0.56], [10.26, 1.45, 5.53], [9.42, 4.18, 3.08]], "Si": [[5.82, 6.39, 1.79], [11.0, 4.4, 3.36], [7.33, 5.1, 10.94], [2.7, 5.62, 7.14], [6.71, 2.51, 1.41], [9.9, 7.72, 7.63], [3.26, 2.34, 10.12], [5.57, 7.45, 4.37], [9.35, 9.57, 1.45], [7.36, 3.45, 7.62], [0.73, 1.85, 5.02], [4.5, 2.88, 3.43], [0.19, 8.09, 10.47], [9.55, 5.0, 9.11], [4.43, 5.06, 10.58], [2.97, 8.67, 3.75], [2.38, 9.65, 0.94], [3.45, 2.74, 6.23], [5.34, 10.45, 3.84], [4.47, 7.48, 8.85], [0.37, 0.11, 2.71], [5.28, 1.25, 8.18], [9.48, 1.38, 0.99], [9.38, 1.47, 6.92]]}}, "density": {"method": "The volume that VASP's r²SCAN+rVV10 gave after the learned potential's quench.", "known_error": "It was 4% from the measured density (root mean square) in 45 oxide glasses and dense films.", "g_per_cm3": 2.56}, "thermal_conductivity": {"method": "Calculated by the harmonic theory of Allen and Feldman, in r²SCAN+rVV10 without spin, by our plane-wave PAW DFT code. That relaxed the cell's atoms again at its volume, to 0.003 eV/Å, and found its force constants by perturbation theory, at 500 eV and Γ. They were interpolated to 4×4×4 wavevectors, with the long-ranged forces of the Born charges. A mode's diffusivity sums its couplings to the others by the heat flux, and we gave that sum's delta function a Gaussian's standard deviation of 1.4 meV, which is four spacings of the lower half of the modes. The modes have Bose–Einstein statistics, and the structure is frozen at every temperature. Anharmonicity, the long free paths of sound waves, any electrons' heat and a film's interfaces are left out.", "known_error": "It usually reads low, and it failed its check on films. For about 55 bulk oxide glasses at room temperature, it gave a median 0.8 of the measured value, and 0.65 to 1.1 for eight in ten. About a quarter of those were measured as diffusivities, which we multiplied by our own heat capacities. For 19 oxide and nitride films the median was 0.8 too, but that range was 0.5 to 1.6, and it predicted the changes between one laboratory's films no better than assuming none. In–Zn and In–Ga–Zn oxides read 0.45 to 0.75, and no oxide of Hf or Zr could be checked. Other temperatures are nearly unchecked, and the cold values can be much lower still, as Si₃N₄'s was at 100 K.", "cautions": ["Some of these results are doubtful; see the notes after them."], "at_300_k_w_per_m_k": 0.972, "along_x_y_and_z_at_300_k_w_per_m_k": [1.07, 0.906, 0.941], "by_temperature_w_per_m_k": {"100 K": 0.483, "150 K": 0.675, "200 K": 0.808, "250 K": 0.902, "300 K": 0.972, "400 K": 1.07, "500 K": 1.12, "600 K": 1.16}, "notes_on_the_results": {"cautions": ["In this cell, some interpolated modes away from Γ are imaginary, and are left out."]}}, "dielectric_response": {"method": "Perturbation theory in r²SCAN+rVV10 by our DFT code, on a shifted 2×2×2 mesh, with the ions' part from the harmonic modes at Γ. One soft mode can dominate that part in a cell.", "known_error": "These weren't themselves checked against measurements. In 356 oxide cells both constants were a median 2% above those of a method in VASP, whose static constant erred by about 25% against measured oxides. That one was 1.6 to 1.8 times too high for five of nine films with much La or Zr, and only 0.4 to 0.6 of the four highest measured constants, those of Nb₂O₅, SrTa₂O₆, LaLuO₃ and a bismuth borate.", "electronic_dielectric_constant": 2.4, "static_dielectric_constant": 5.97, "mean_born_charges_e": {"Al": 2.75, "Ca": 2.39, "O": -1.68, "Si": 3.17}}, "run_times": ["r²SCAN+rVV10 relaxation, perturbation theory with a field and Allen–Feldman sums in our DFT code (100 atoms): 380 s on 16 vCPUs (AMD EPYC)."]}